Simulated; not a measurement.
{"formula": "TlGeON", "space_group": "Pca2_1", "property": "effective masses", "method": {"name": "r²SCAN+rVV10 without spin–orbit coupling or phonons, as the bare bands' conductivity masses, averaged over each edge's carriers at 300 K", "program": "The DFT code and BoltzTraP2 26.3.1", "known_error": "Without spin–orbit coupling, masses in compounds of Tl, Pb, Bi, Po or At can be far off, and in our tests on two lead chalcogenides were about four times the measured ones or more."}, "notes": ["The layers lie in the ac plane.", "A carrier's mass is the harmonic mean over directions.", "The distance to the next band is the least at one k-point, among the states within 0.1 eV of the edge.", "Spin–orbit coupling on its heavy atoms can change the masses markedly.", "Coordinates of k are in the reciprocal axes of the conventional cell.", "The remaining notes are on the crystal's structure and ground state.", "The gap in r²SCAN+rVV10 is typically 20 to 30% too narrow, by our tests.", "With spin–orbit coupling a gap in r²SCAN+rVV10 is usually too narrow, so it needn't be nearer the real one than the gap without."], "structure": {"cell": {"a": 5.457, "b": 9.41, "c": 5.064}, "sites": [["Tl", "4a", 0.025, 0.1455, 0], ["Ge", "4a", 0.0775, 0.5851, 0.0348], ["O", "4a", 0.0283, 0.2456, 0.4665], ["N", "4a", 0.1099, 0.5616, 0.3974]], "relaxed_in": "r²SCAN+rVV10", "starting_structure": "a calculated one from the Open Quantum Materials Database"}, "values": {"electron_mass_mₑ": 0.51, "electron_masses_by_direction_mₑ": {"along c": 0.39, "along a": 0.45, "along b": 0.88}, "electron_mass_within_layers_mₑ": 0.42, "electron_density_of_states_mass_mₑ": 1.5, "effective_density_of_conduction_states_at_300_K_per_cm3": 4.5e+19, "conduction_bottom_at": "near k = (0.42, 0.5, 0.42)", "distance_to_the_next_conduction_band_eV": 0.0, "hole_mass_mₑ": 2.3, "hole_masses_by_direction_mₑ": {"along c": 1.0, "along a": 3.9, "along b": 10}, "hole_mass_within_layers_mₑ": 1.6, "hole_density_of_states_mass_mₑ": 7.7, "effective_density_of_valence_states_at_300_K_per_cm3": 5.4e+20, "valence_top_at": "near k = (0, 0, 0.4)", "distance_to_the_next_valence_band_eV": 0.0}, "ground_state": {"method": "r²SCAN+rVV10", "program": "dft", "energy_above_hull_meV_per_atom": 12, "magnetic_order": "none"}, "run_times": {"this_property": ["r²SCAN+rVV10 single point with band energies, 6 runs (16 atoms, 36 k-points): from 18 s (bands at 242 k-points) to 42 s (bands at 320 k-points) on 16 vCPUs (Intel Xeon), summing to 3.0 min.", "r²SCAN+rVV10 single point with band energies (16 atoms, 36 k-points, bands at 2 k-points): 15 s on 4 vCPUs (Intel Xeon).", "BoltzTraP2, band interpolation and Boltzmann transport (16 atoms, 8 bands, 775 irreducible k-points): 21 s on 4 vCPUs (Intel Xeon).", "Together these used 51 vCPU-minutes."]}}